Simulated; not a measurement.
{"formula": "Y2Cu4AuGa3", "space_group": "P-4m2", "property": "Mössbauer parameters", "of": {"nucleus": "197Au"}, "method": {"name": "r²SCAN", "program": "dft", "known_error": "Those of linear gold(I) were 11 to 38% too small, and those of square-planar gold(III) up to 1.9 mm/s off, most of all where the measured one is near zero."}, "notes": ["Spin–orbit coupling is left out, which can move the gradients at and beside Au. In our tests it moved some heavy elements' by next to nothing, and Bi's in Bi₂Se₃ by over half.", "The line was fitted to shifts from −1.47 to +2.45 mm/s, so one outside that range may be further off."], "values": {"sites": {"Au": {"isomer_shift_mm_per_s": null, "quadrupole_splitting_mm_per_s": -1.11, "Vzz_1e21_V_per_m2": -10.5, "asymmetry": 0, "Vzz_axis": "along c"}}}, "structure": {"cell": {"a": 4.076, "c": 10.333}, "sites": [["Y", "2g", 0, 0.5, 0.2424], ["Cu", "1a", 0, 0, 0], ["Cu", "1b", 0.5, 0.5, 0], ["Cu", "2g", 0, 0.5, 0.6465], ["Au", "1c", 0.5, 0.5, 0.5], ["Ga", "1d", 0, 0, 0.5], ["Ga", "2g", 0, 0.5, 0.8743]], "relaxed_in": "r²SCAN", "starting_structure": "a calculated one from the Alexandria database"}, "ground_state": {"method": "r²SCAN", "program": "dft", "energy_above_hull_meV_per_atom": 82, "magnetic_order": "none"}, "notes_on_the_results": {"notes": ["The parameters are for atoms at rest. Velocities are for the γ ray of 77.3 keV. The splitting has the sign of eQVzz, for the ground level's tabulated quadrupole moment Q of +547 mb (Stone, IAEA, INDC(NDS)-0833, 2021).", "At Au the isomer shift comes out as +3.80 mm/s.", "By Löwdin's projections in the DFT code, Au's d orbitals hold 9.63 electrons, and dxy + dx²−y² − (dxz + dyz)/2 − dz² is −0.02, with z along the axis of Vzz. These counts move charge from anions to cations, so they compare only between sites with like neighbours, and to about 0.03 electron. A positive imbalance makes Vzz more positive, but uneven p orbitals, which aren't counted, often outweigh it.", "The isomer shift is against a source in Pt, from the density at the nucleus by a straight line that is fitted to the measured shifts of 12 sites. It misses those by nearly a fifth of their range, so the shift isn't given as a value."]}, "run_times": {"this_property": ["r²SCAN single point with electric field gradients (10 atoms, 2,250 k-points): 48 s on 4 vCPUs (AMD EPYC).", "r²SCAN single point with electric field gradients on a coarser k-mesh as a check (10 atoms, 1,152 k-points): 59 s on 4 vCPUs (Intel Xeon).", "r²SCAN single point (10 atoms, 486 k-points): 61 s on 4 vCPUs (AMD EPYC).", "Together these used 11 vCPU-minutes."]}}